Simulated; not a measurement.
{"formula": "AgRhO2", "space_group": "R-3m", "property": "lattice thermal conductivity", "of": {"temperature_K": 300}, "method": {"name": "the phonons' Boltzmann equation with three-phonon, four-phonon and isotope scattering, and wave-like tunnelling between branches, on forces from r²SCAN", "program": "The DFT code, phono3py 4.13 and FourPhonon 1.3, with our own scripts for the force constants", "known_error": "In our test of r²SCAN near 300 K on 44 crystals that are bonded in three dimensions, it lay typically 13% above single crystals' measured values and 50% above polycrystals', and one in ten was off by a factor of 2."}, "notes": ["The crystal is taken as perfectly ordered, and any mixing of its elements on one kind of site, as in a solid solution, would usually lower the conductivity, and greatly if their masses differ widely.", "The conductivity is a mean over directions, for the perfect lattice as it is at 0 K, whether or not that survives to this temperature.", "The force constants were fitted to the forces in 108 randomly displaced supercells, with Born charges found by perturbation theory with r²SCAN.", "The strongest bonds set the cubic forces' share, which says little of a loosely held atom.", "The carriers' medians are weighted by the heat that each mode carries, and that of the free path needn't be the product of the other two. These medians follow whichever modes still carry the heat, so more scattering can raise them.", "Branches are counted from the lowest at each wavevector.", "The phonons' mesh has 3,969 wavevectors, and a listed mode's share of the heat is that of all its equivalent wavevectors together. The modes nearest Γ also stand for the longer waves that the mesh misses, so their shares, and those of the lowest frequencies, depend on the mesh. The four-phonon rates are sampled at random, so the lifetime and share of a mode that is scattered mostly that way can be far off.", "The grains' walls are taken to scatter every phonon. The values by axis within one grain have the bulk crystal's tunnelling.", "Wavevectors q are in the reciprocal axes of the conventional cell.", "The remaining notes are on the crystal's structure and ground state.", "r²SCAN puts Cu's and Ag's filled d levels too high, so such a compound's gap is typically 0.8 to 1.5 eV too narrow, and can close."], "caution": "Some of these results are doubtful; see the notes after them.", "structure": {"cell": {"a": 3.075, "c": 18.684}, "sites": [["Ag", "3a", 0, 0, 0], ["Rh", "3b", 0, 0, 0.5], ["O", "6c", 0, 0, 0.1126]], "relaxed_in": "r²SCAN", "starting_structure": "a calculated one from the Materials Project"}, "values": {"conductivity_W_per_m_K": 61, "conductivity_by_axis_W_per_m_K": {"a": 72, "b": 72, "c": 39}, "isotopically_pure_conductivity_W_per_m_K": 62, "conductivity_in_100_nm_grains_W_per_m_K": 31, "conductivity_by_axis_within_one_100_nm_grain_W_per_m_K": {"a": 37, "b": 37, "c": 20}, "frequency_below_which_heat_is_carried_in_100_nm_grains_cm-1": {"50%": 154, "90%": 269}, "percent_of_heat_by_the_lowest_three_branches_in_100_nm_grains": 30, "lattice_thermal_diffusivity_mm2_per_s": 24, "isochoric_heat_capacity_MJ_per_m3_K": 2.51, "heat_carriers": {"median_free_path_nm": 91, "median_speed_km_per_s": 3.5, "median_lifetime_ps": 22, "percent_of_heat_capacity_that_carries_half_the_heat": 5.1}, "frequency_below_which_heat_is_carried_cm-1": {"50%": 131, "90%": 242}, "percent_of_heat_by_frequency_cm-1": {"0 to 50": 22, "50 to 100": 10, "100 to 150": 27, "150 to 200": 18, "200 to 250": 13, "250 to 300": 6, "over 300": 3}, "percent_of_heat_by_branch": {"1": 13, "2": 9, "3": 19, "4": 27, "5": 22, "6": 8, "7 to 12": 2}, "modes_that_carry_the_most_heat": [{"branch": 3, "at": "q = (1/21, 0, 0)", "equivalent_wavevectors": 6, "frequency_cm-1": 31, "speed_km_per_s": 4.8, "lifetime_ps": 170, "percent_of_heat": 1.5}, {"branch": 1, "at": "q = (1/21, 0, 0)", "equivalent_wavevectors": 6, "frequency_cm-1": 10, "speed_km_per_s": 1.7, "lifetime_ps": 1100, "percent_of_heat": 1.2}, {"branch": 1, "at": "q = (1/21, 1/21, 1/3)", "equivalent_wavevectors": 12, "frequency_cm-1": 31, "speed_km_per_s": 2.7, "lifetime_ps": 230, "percent_of_heat": 0.9}, {"branch": 2, "at": "q = (1/21, 0, 1/3)", "equivalent_wavevectors": 6, "frequency_cm-1": 26, "speed_km_per_s": 3.2, "lifetime_ps": 220, "percent_of_heat": 0.8}, {"branch": 2, "at": "q = (0, 1/21, 1/3)", "equivalent_wavevectors": 6, "frequency_cm-1": 27, "speed_km_per_s": 3.2, "lifetime_ps": 210, "percent_of_heat": 0.8}, {"branch": 2, "at": "q = (1/21, 1/21, 1/3)", "equivalent_wavevectors": 12, "frequency_cm-1": 35, "speed_km_per_s": 3.6, "lifetime_ps": 100, "percent_of_heat": 0.7}, {"branch": 3, "at": "q = (1/21, 0, 1/3)", "equivalent_wavevectors": 6, "frequency_cm-1": 44, "speed_km_per_s": 5.6, "lifetime_ps": 63, "percent_of_heat": 0.7}, {"branch": 3, "at": "q = (0, 1/21, 1/3)", "equivalent_wavevectors": 6, "frequency_cm-1": 45, "speed_km_per_s": 5.5, "lifetime_ps": 61, "percent_of_heat": 0.6}], "heat_capacity_weighted_anharmonic_linewidth_percent_of_frequency": 0.71, "cubic_forces_at_classical_thermal_displacements_percent_of_harmonic": 15, "four_phonon_percent_of_heat_carrying_phonons_scattering": 17, "tunnelling_percent_of_conductivity": 0}, "ground_state": {"method": "r²SCAN", "program": "dft", "energy_above_hull_meV_per_atom": 0, "magnetic_order": "none"}, "notes_on_the_results": {"notes": ["The conductivity would be 38% higher without four-phonon scattering, and 6% lower in the relaxation-time approximation. The rise without four-phonon scattering is more than those collisions' share suggests, partly since it rests on modes with little other scattering, which are sampled coarsely.", "Our own correction for the longest sound waves, which phono3py's mesh samples poorly, gives 4% of the conductivity.", "By the fitted force constants, the lowest optical mode at Γ is 85 cm⁻¹, moving the atoms mostly perpendicular to c, with 55% of its kinetic energy on Ag and 37% on Rh; and the lowest mode of the waves that double the cell, at q = (0, 0, 3/2), is 35 cm⁻¹, moving the atoms mostly perpendicular to c, with 78% of its kinetic energy on Rh and 22% on O. Under 40 cm⁻¹ the fit can be off by tens of cm⁻¹, and can hide a weak instability.", "A separate calculation of its harmonic spectrum, by frozen waves, found no imaginary mode at its own wavevectors."]}, "run_times": {"this_property": ["Drawing of randomly displaced supercells: 1 s on 4 vCPUs (AMD EPYC).", "r²SCAN single point, 108 runs: from 7 s (16 atoms, 3×3×3 k-mesh) to 28 s (28 atoms, 24 k-points) on 4 vCPUs (AMD EPYC), summing to 29 min.", "r²SCAN single point, 4 runs (32 atoms): from 15 s (40 k-points) to 25 s (48 k-points) on 16 vCPUs (AMD EPYC), summing to 79 s.", "r²SCAN DFPT permittivity and Born charges with their ground state (4 atoms, 400 k-points, further k-points of its own for the field's response): 21 s on 4 vCPUs (AMD EPYC).", "phono3py and FourPhonon, phonon Boltzmann transport with three-phonon scattering and randomly sampled four-phonon processes, after a fit of force constants to given forces (4 atoms, 3,969 three-phonon q-points): 5.7 min on 16 vCPUs (AMD EPYC).", "Together these used 3.8 vCPU-hours."]}}